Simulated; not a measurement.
{"formula": "EuIrGe3", "space_group": "I4mm", "property": "relaxed structure and ground state", "method": {"name": "r²SCAN+rVV10", "program": "dft", "spin_orbit_shift_from": {"band gap": "r²SCAN+rVV10+SOC", "formation energy": "r²SCAN+rVV10+SOC"}, "in_general": "The crystal is relaxed with density functional theory in a plane-wave PAW code, using r²SCAN+rVV10, with spin. That is r²SCAN, a meta-GGA functional, with the nonlocal rVV10 term for dispersion forces. DFT starts from a learned potential's guess (PET-MAD or PET-OMat) where that lies near the starting structure, and from the starting structure too where the guess goes far. A few collinear magnetic orders are tried wherever a moment survives, and the relaxation keeps the starting symmetry unless such an order lowers it. All this is at 0 K, for perfectly ordered crystals, without zero-point energy, spin–orbit coupling or a Hubbard U.", "caveats": ["r²SCAN puts Eu's filled 4f levels too high, which narrows the gap of a compound of divalent Eu or closes it, and its volume can be 5% too small. It also binds trivalent Eu too weakly, by about 0.6 eV for each Eu atom beyond its usual error, in our test against measurement."]}, "notes": ["r²SCAN puts Eu's filled 4f levels too high, which narrows the gap of a compound of divalent Eu or closes it, and its volume can be 5% too small. It also binds trivalent Eu too weakly, by about 0.6 eV for each Eu atom beyond its usual error, in our test against measurement."], "values": {"volume_Å3_per_atom": 19.45, "density_g_per_cm3": 9.6, "formation_energy_eV_per_atom": -0.658, "cohesive_energy_eV_per_atom": 5.09, "band_gap_eV": 0.0, "formation_energy_with_spin_orbit_eV_per_atom": -0.655, "band_gap_with_spin_orbit_eV": 0.0, "magnetic_order": "antiferromagnetic", "net_spin_moment_μB_per_formula_unit": 0.0, "largest_atomic_spin_moment_μB": 6.74}, "structure": {"cell": {"a": 4.406, "c": 10.018}, "sites": [["Eu", "2a", 0, 0, 0], ["Ir", "2a", 0, 0, 0.3464], ["Ge", "2a", 0, 0, 0.5837], ["Ge", "4b", 0, 0.5, 0.2414]], "relaxed_in": "r²SCAN+rVV10", "starting_structure": "a calculated one from the Materials Project", "before_relaxation": {"space_group": "I4mm", "cell": {"a": 4.472, "c": 10.135}, "sites": [["Eu", "2a", 0, 0, 0], ["Ir", "2a", 0, 0, 0.3474], ["Ge", "2a", 0, 0, 0.584], ["Ge", "4b", 0, 0.5, 0.2447]]}}, "notes_on_the_results": {"notes": ["Relaxed EuIrGe₃: space group I4mm, 5 atoms in the primitive cell, 19.45 Å³ per atom, 9.60 g/cm³", "Neighbours: Eu has 12 Ge (4 at 3.23, 4 at 3.27 and 4 at 3.40 Å) and 5 Ir at 3.47 Å. Ir has 5 Ge (1 at 2.38 and 4 at 2.44 Å) and 5 Eu at 3.47 Å. Ge1 has 1 Ir at 2.38 Å, 4 Ge at 2.71 Å and 4 Eu at 3.23 Å. Ge2 has 2 Ir at 2.44 Å (129° apart), 2 Ge at 2.71 Å and 4 Eu (2 at 3.27 and 2 at 3.40 Å) [4 more Ge at 3.12 Å].", "Formation energy: −0.658 eV per atom, from distorted bcc Eu (space group Cmme, antiferromagnetic in r²SCAN+rVV10), fcc Ir (space group Fm-3m) and Ge (space group Fd-3m).", "Magnetism: antiferromagnetic, with no net moment. Spins are opposed in half of the Eu–Eu pairs at 4.41 Å and in half at 5.90 Å. The spins form alternating (101) layers, 4.0 Å apart. The moments within atomic spheres, whose radii are about 0.4 of each atom's shortest bond and so grow with it, are Eu ±6.74 μB.", "This is the lowest state found from four collinear starts. On the structure relaxed from parallel spins, rougher runs with fewer k-points give the states these energies in meV per Eu, by the share of Eu–Eu pairs that are opposed: this order (half at 4.41 Å and half at 5.90 Å), −7.8; all at 4.41 Å and half at 5.90 Å, −7.2; none at 4.41 Å and all at 5.90 Å, −7.0; parallel, 0. With the full k-points, and relaxed only where that promised a gain, this state lies 8.6 meV per Eu below parallel spins. Relaxing this order promised next to no gain, so its structure is the one to which the parallel start relaxed.", "Band gap (r²SCAN+rVV10): none, so it is a metal. The density of states at the Fermi level, averaged over about 0.1 eV, is 0.46 per eV per atom.", "In r²SCAN+rVV10 it is a metal with spin–orbit coupling and without it. The coupling raises the density of states at the Fermi level by 0.12 per eV per atom, to 0.58.", "Spin moments in μB with the coupling (and without it, on the same k-mesh), given without their signs, and started from the ground state's own along c: Eu 6.70 (6.74). Orbital moments aren't counted.", "In r²SCAN+rVV10 the coupling raises the formation energy by 0.003 eV per atom, to −0.655."]}, "run_times": {"this_calculation": ["r²SCAN+rVV10 single point, 8 runs (spin-polarised): from 8 s (5 atoms, 5×5×5 k-mesh) to 34 s (5 atoms, 972 k-points) on 4 vCPUs (Intel Xeon), summing to 2.7 min.", "r²SCAN+rVV10 single point, 3 runs (10 atoms, spin-polarised): from 12 s (216 k-points, light settings) to 31 s (256 k-points, light settings) on 16 vCPUs, summing to 68 s.", "r²SCAN+rVV10 relaxation (5 atoms, 400 k-points, spin-polarised, 6 steps): 10 s on 16 vCPUs (AMD EPYC).", "r²SCAN+rVV10 single point with band energies (10 atoms, 512 k-points, bands at 314 k-points, spin-polarised): 1.8 min on 16 vCPUs (Intel Xeon).", "r²SCAN+rVV10 single point with density of states (10 atoms, 98 k-points, 784-point k-mesh for the density of states, spin-polarised): 31 s on 16 vCPUs (AMD EPYC).", "r²SCAN+rVV10+SOC single point with density of states (10 atoms, 98 k-points, 784-point k-mesh for the density of states): 5.2 min on 16 vCPUs (Intel Xeon).", "Together these used 2.5 vCPU-hours."]}}